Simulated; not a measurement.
{"series": "Ions by the loss of OH from Si(OH)₃₋ₙ(OEt)ₙ, in the gas", "what_changes": "the number of OH ligands that OEt replaces, n", "about": "These values are gathered from the members' own records, and the series may have further members that aren't given here. A pair of members is compared in the methods that have both. The methods disagree on it if two put it in opposite orders, each by more than any stated margin, and it's otherwise too close to tell if one is within that margin. Signs are counted likewise. A percentage is null where the mean size is within the margin. Agreement between methods doesn't show that they're right.", "quantities": [{"quantity": "the threshold at 0 K of dissociative attachment, with the electron on what is lost, in eV", "methods_and_checks": ["A threshold is the least energy that an electron has to bring for the parts at rest, with no barrier or resonance calculated, and a negative one means that the step gives out energy. Single points in PySCF, in a triple-zeta basis with diffuse functions (quadruple zeta for CCSD(T)), on ωB97X-D3(BJ) structures, with a shared spin–orbit shift and, unless the value is vertical, zero-point energy. A member may never have been made. Each ion has the lowest form that any start reached. Other isomers weren't searched for, and may lie lower. Thresholds of attachment aren't checked against measurements."], "members": [{"member": "e⁻ + Si(OH)3 → Si(OH)2 + OH⁻", "ωB97M-V": 1.51, "PBE0-D3(BJ)": 1.86, "r²SCAN-D4": 1.98, "B2GP-PLYP-D3(BJ)": 1.68, "CCSD(T)": 1.61}, {"member": "e⁻ + Si(OH)2(OEt) → Si(OH)(OEt) + OH⁻", "ωB97M-V": 1.51, "PBE0-D3(BJ)": 1.85, "r²SCAN-D4": 1.96, "B2GP-PLYP-D3(BJ)": 1.66, "CCSD(T)": 1.6}, {"member": "e⁻ + Si(OH)(OEt)2 → Si(OEt)2 + OH⁻", "ωB97M-V": 1.49, "PBE0-D3(BJ)": 1.82, "r²SCAN-D4": 1.94, "B2GP-PLYP-D3(BJ)": 1.64, "CCSD(T)": 1.57}], "agreement": {"margin": 0.05, "all methods": {"on_each_member's_sign": {"agree": 3, "disagree": 0}, "on_each_pair's_order": {"agree": 0, "disagree": 0, "too_close_to_tell": 3}}, "PBE0-D3(BJ) against ωB97M-V": {"on_each_member's_sign": {"agree": 3, "disagree": 0}, "on_each_pair's_order": {"agree": 0, "disagree": 0, "too_close_to_tell": 3}, "mean_difference": 0.34, "mean_absolute_difference_as_percent_of_the_mean_size": 22.6, "mean_absolute_difference_in_changes_between_members_as_percent_of_their_mean_size": null}, "r²SCAN-D4 against ωB97M-V": {"on_each_member's_sign": {"agree": 3, "disagree": 0}, "on_each_pair's_order": {"agree": 0, "disagree": 0, "too_close_to_tell": 3}, "mean_difference": 0.457, "mean_absolute_difference_as_percent_of_the_mean_size": 30.4, "mean_absolute_difference_in_changes_between_members_as_percent_of_their_mean_size": null}, "B2GP-PLYP-D3(BJ) against ωB97M-V": {"on_each_member's_sign": {"agree": 3, "disagree": 0}, "on_each_pair's_order": {"agree": 0, "disagree": 0, "too_close_to_tell": 3}, "mean_difference": 0.157, "mean_absolute_difference_as_percent_of_the_mean_size": 10.4, "mean_absolute_difference_in_changes_between_members_as_percent_of_their_mean_size": null}, "CCSD(T) against ωB97M-V": {"on_each_member's_sign": {"agree": 3, "disagree": 0}, "on_each_pair's_order": {"agree": 0, "disagree": 0, "too_close_to_tell": 3}, "mean_difference": 0.09, "mean_absolute_difference_as_percent_of_the_mean_size": 6.0, "mean_absolute_difference_in_changes_between_members_as_percent_of_their_mean_size": null}}}, {"quantity": "the threshold at 0 K of dissociative ionisation, in eV", "methods_and_checks": ["A threshold is the least energy that an electron has to bring for the parts at rest, with no barrier or resonance calculated, and a negative one means that the step gives out energy. Single points in PySCF, in a triple-zeta basis with diffuse functions (quadruple zeta for CCSD(T)), on ωB97X-D3(BJ) structures, with a shared spin–orbit shift and, unless the value is vertical, zero-point energy. A member may never have been made. Each ion has the lowest form that any start reached. Other isomers weren't searched for, and may lie lower. The check that follows covers only the members that are marked as within it. On 16 measured thresholds of dissociative ionisation (of halomethanes, three hydrides and three carbonyls), ωB97M-V is off by a mean of 0.25 eV (2.1%), which passes the limit of 3% that was set beforehand, as do its trends."], "members": [{"member": "e⁻ + Si(OH)3 → Si(OH)2⁺ + OH + 2 e⁻", "ωB97M-V": 12.34, "PBE0-D3(BJ)": 12.38, "r²SCAN-D4": 12.39, "B2GP-PLYP-D3(BJ)": 12.4, "CCSD(T)": 12.53}, {"member": "e⁻ + Si(OH)2(OEt) → Si(OH)(OEt)⁺ + OH + 2 e⁻", "ωB97M-V": 11.91, "PBE0-D3(BJ)": 11.92, "r²SCAN-D4": 11.93, "B2GP-PLYP-D3(BJ)": 11.95, "CCSD(T)": 12.1}, {"member": "e⁻ + Si(OH)(OEt)2 → Si(OEt)2⁺ + OH + 2 e⁻", "ωB97M-V": 11.57, "PBE0-D3(BJ)": 11.55, "r²SCAN-D4": 11.56, "B2GP-PLYP-D3(BJ)": 11.59, "CCSD(T)": 11.75}], "agreement": {"margin": 0.05, "all methods": {"on_each_member's_sign": {"agree": 3, "disagree": 0}, "on_each_pair's_order": {"agree": 3, "disagree": 0}}, "PBE0-D3(BJ) against ωB97M-V": {"on_each_member's_sign": {"agree": 3, "disagree": 0}, "on_each_pair's_order": {"agree": 3, "disagree": 0}, "mean_difference": 0.01, "mean_absolute_difference_as_percent_of_the_mean_size": 0.2, "mean_absolute_difference_in_changes_between_members_as_percent_of_their_mean_size": 7.8}, "r²SCAN-D4 against ωB97M-V": {"on_each_member's_sign": {"agree": 3, "disagree": 0}, "on_each_pair's_order": {"agree": 3, "disagree": 0}, "mean_difference": 0.02, "mean_absolute_difference_as_percent_of_the_mean_size": 0.2, "mean_absolute_difference_in_changes_between_members_as_percent_of_their_mean_size": 7.8}, "B2GP-PLYP-D3(BJ) against ωB97M-V": {"on_each_member's_sign": {"agree": 3, "disagree": 0}, "on_each_pair's_order": {"agree": 3, "disagree": 0}, "mean_difference": 0.04, "mean_absolute_difference_as_percent_of_the_mean_size": 0.3, "mean_absolute_difference_in_changes_between_members_as_percent_of_their_mean_size": 5.2}, "CCSD(T) against ωB97M-V": {"on_each_member's_sign": {"agree": 3, "disagree": 0}, "on_each_pair's_order": {"agree": 3, "disagree": 0}, "mean_difference": 0.187, "mean_absolute_difference_as_percent_of_the_mean_size": 1.6, "mean_absolute_difference_in_changes_between_members_as_percent_of_their_mean_size": 1.3}}}]}